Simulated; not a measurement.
{"formula": "BaSbO2Cl", "space_group": "Cmcm", "property": "point defect", "of": {"defect": "Cl vacancy"}, "method": {"name": "HSE06 supercell at one k-point, with the atoms held where r²SCAN left them after a search in PBEsol, and corrected for its size", "program": "VASP 6.6.1, with our DFT code for the band gap and the permittivities, and pydefect 0.10.1 for the correction", "known_error": "Seven anion vacancies' levels were 0.5 eV from measured ones on average."}, "notes": ["Charges from +1 to −1 were calculated, in a supercell of 60 atoms whose images lie 11.1 Å apart. There, at one mean-value k-point, away from Γ, VASP relaxed seven defect structures with PBEsol, and then, with r²SCAN, the best at each charge that the defect held. A relaxation stops, often at its first step in the second functional, once it is predicted to gain under 4 meV more in the first or 8 meV in the second, and that gain is counted. One that runs out of steps may have up to 50 meV left. The size correction (after Kumagai and Oba) uses a static permittivity of 9.1 to 12.3 by axis.", "The remaining notes are on the crystal's structure and ground state.", "The gap in r²SCAN is typically 20 to 30% too narrow, by our tests."], "caution": "Some of these results are doubtful; see the notes after them.", "values": {"host_band_gap_eV": 3.98, "stable_charges": null, "transition_levels": [{"charges": "+1/-1", "above_valence_band_eV": null, "below_conduction_band_eV": null}]}, "structure": {"cell": {"a": 5.88, "b": 12.924, "c": 5.544}, "sites": [["Ba", "4c", 0, 0.1278, 0.25], ["Sb", "4c", 0, 0.4311, 0.25], ["O", "8e", 0.2837, 0, 0], ["Cl", "4c", 0, 0.7518, 0.25]], "relaxed_in": "r²SCAN", "starting_structure": "a measured one from the Crystallography Open Database"}, "ground_state": {"method": "r²SCAN", "program": "our DFT code", "energy_above_hull_meV_per_atom": 0, "magnetic_order": "none"}, "notes_on_the_results": {"notes": ["VASP then ran HSE06 on two of the defect's structures and on the perfect cell, with the atoms held. Those are the states that were stable in r²SCAN or might become so, and the hybrid hasn't tested any other charge. The valence-band top is the perfect cell's highest level, moved by r²SCAN's step from its k-point to the true top, and the gap of 4.0 eV is HSE06's by our DFT code. These values leave out spin–orbit coupling, which narrows the ground state's gap by 0.02 eV.", "As the Fermi level rises through the gap, the defect's charge seems to go from +1 to −1. (+1/−1) isn't settled: at a charge of 0, the search for a trapped electron found only one that has at most a quarter of its orbital on any one atom, and whose depth this method can't give. Such a carrier can still be a small polaron that one atom shares with its neighbours. By r²SCAN or r²SCAN+rVV10, with the self-interaction taken out, most that we examined had over two thirds of their orbital on seven atoms. Whatever that state's energy, the charges +1 and −1 cross 2.93 eV above the valence-band top and 1.05 eV below the conduction-band bottom, so the donor level is at least that deep. The charge of −1 may not be stable at all, since the state at a charge of 0 may lie lower.", "Counting from the valence-band top, the study from r²SCAN's energies, in the same gap, has (+1/−1) unsettled at 2.89 eV. Not all of that study's levels are settled.", "At a charge of +1, its 4 nearest Ba (at first 3.18 to 3.35 Å away) move about 0.1 Å outwards, its 4 nearest Sb (at first 3.64 to 3.74 Å away) move by under 0.05 Å on average, and its 8 nearest O (at first 3.76 to 3.87 Å away) move by under 0.05 Å on average. At a charge of −1, its 4 nearest Ba (at first 3.18 to 3.35 Å away) move about 0.05 Å outwards, its 4 nearest Sb (at first 3.64 to 3.74 Å away) move by up to 0.8 Å inwards, and its 8 nearest O (at first 3.76 to 3.87 Å away) move by under 0.05 Å on average.", "The study in r²SCAN has these doubts, which the hybrid hasn't tested. With the Fermi level at the conduction-band bottom, O on Cl's site and a distant vacancy of O together cost 0.6 eV less, so there this vacancy may turn into such a pair.", "HSE06 often makes so wide a gap too narrow, by a few tenths of an eV or, in the widest, by over 2 eV, so levels may lie further from one edge or both than is given, and one just inside the true gap may be missed."]}, "run_times": {"this_property": ["Our DFT code, r²SCAN single point (10 atoms, 48 k-points): 7 s on 4 vCPUs (AMD EPYC).", "Our DFT code, HSE06 single point with band energies (10 atoms, 36 k-points, bands at 3 k-points): 43 s on 16 vCPUs (AMD EPYC).", "Our DFT code, r²SCAN single point with band energies (10 atoms, 90 k-points, bands at 4 k-points): 10 s on 4 vCPUs (AMD EPYC).", "Our DFT code, r²SCAN DFPT Γ-point phonons, permittivity and Born charges with their ground state (10 atoms, 48 k-points, further k-points of its own for the field's response): 26 s on 16 vCPUs (AMD EPYC).", "pydefect, finite-size charge corrections, 11 runs: 2 to 3 s each on 4 vCPUs, summing to 29 s.", "Its runs, timed or not, include those on the perfect crystal, and the semilocal search for the defect's structures."]}}